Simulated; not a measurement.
{"material": "amorphous Si₀.₆Al₀.₄O₁.₈ on Si", "family": "amorphous insulators on silicon, germanium and other cubic channels", "design": {"channel": "Si", "host": "Si", "guest": "Al", "share": 0.4, "nitrogen": 0}, "what": "one periodic stack of amorphous Si₀.₆Al₀.₄O₁.₈ and Si(001), with two interfaces", "formula": "Al18O97Si115", "method": "A stack is periodic, with two abrupt interfaces on Si(001), and has no native oxide, interlayer, hydrogen or fixed charge. The insulator has just enough extra anions to take the electrons of the faces' cut bonds. The insulator was melted and quenched between the faces by the learned potential PET-MAD, with every mass set to 25 u, under restraints that keep the channel whole, its back bonds free of anions, the anions apart and the film unpolarised. Then r²SCAN relaxed it for up to about eight steps at one k-point, with the channel's inner planes held, and lined up the two sides by the potentials at their atoms. The insulator's edges are medians over 6 cells of the glass alone, which PET-MAD quenched and r²SCAN relaxed. They are from PBE0 with 1/ε∞ of exact exchange, in one snapshot of PET-MAD's zero-point and 300 K vibrations. The channel's edges are HSE06's at r²SCAN's lattice, with the valence edge raised as spin–orbit coupling raises r²SCAN's. The code is our DFT code, but for the channel's lattice and spin–orbit shift and the glass's ε∞, which are VASP's.", "check_against_measurements": {"summary": "This method failed its check, against internal photoemission from one group on 12 channels and photoemission from seven groups on silicon. Between channels, a change in the insulator's conduction edge over the channel's valence edge was 0.68 eV off (root mean square), where 0.5 was allowed and predicting no change gives 0.70. A change of insulator was 0.69 eV off for electrons, against 0.64, and 0.87 for holes, against 0.92. Without silica, both were about twice as far off as predicting no change. Against internal photoemission, the conduction edges of insulators other than silica lay 0.5 eV too low on silicon, on average, and 0.5 eV too high on germanium. Barriers for holes were 0.7 eV too high on average, and Al₂O₃'s and HfO₂'s on silicon 0.9 to 2.3 eV too high. Nine of the alloy channels weren't compared, SiGe among them. The channel's gap, which the barrier for electrons subtracts, is unchecked, as are the density, the permittivity and the bonds.", "properties": {}}, "caveats": ["The potential feels no long-range field, and it sets where the ions near the interface end up, and so the interface's dipole. Melting eight pairs again in r²SCAN moved their mean barriers by up to 0.7 eV, and the standard errors leave that out.", "A stack has a gap if r²SCAN gives it over 0.3 eV at its one k-point. The others are averaged in, and the mean is unsound if they are the majority.", "By our own rule, a cell is partly crystallised if its cations' strongest Bragg peak is over half a perfect crystal's. Glassy ones have 0.15 to 0.4 of it, and some lie between.", "The hybrid's gaps of these glasses can miss those of real films by about 2 eV either way. Silica's is 9.9 eV against a measured 8.9 (Afanas'ev and Stesmans, 2000)."], "against_photoemission": "This very pair wasn't compared. In the check's Si₀.₆Hf₀.₄O₂ on Si, the insulator's conduction edge over the channel's valence edge is 0.28 eV above one group's measured value, and the barrier for holes is 1.22 eV above one group's measured value. In the check's SiO₂ on Si, the insulator's conduction edge over the channel's valence edge is 0.11 eV below the median of 3 series of measurements (whose values span 0.2 eV), and the barrier for holes is 1.13 eV above the median of 5 series of measurements (whose values span 0.5 eV). This design may miss by another amount.", "this_stack": {"electron_barrier_ev": 2.077, "hole_barrier_ev": 5.515, "r2scan_gap_at_one_k_point_ev": 1.224}, "mean_of_all_stacks": {"electron_barrier_ev": 2.548, "hole_barrier_ev": 5.043, "percent_with_a_gap": 90.0}, "partly_crystallised": false, "strongest_bragg_peak_of_the_cations": 0.219, "mean_atom_of_the_channel_faces": {"bonds_to_insulator_anions": 2.062, "bonds_to_insulator_cations": 0.0, "bonds_along_the_face": 0.0, "share_with_under_four_bonds": 0.0}, "largest_force_left_ev_angstrom": 0.069, "quench_ps": 13.8, "structure_from_learned_potential": {"lattice_angstrom": [[10.88, 0.0, 0.0], [0.0, 10.88, 0.0], [0.0, 0.0, 31.302]], "sites_fractional": [["Si", 0.0143, 0.0085, 0.4295], ["Si", 0.2135, 0.2211, 0.4363], ["Si", 0.979, 0.4793, 0.4302], ["Si", 0.2792, 0.7796, 0.4341], ["Si", 0.4838, 0.9878, 0.4394], ["Si", 0.7793, 0.2735, 0.4288], ["Si", 0.5218, 0.5189, 0.4358], ["Si", 0.7285, 0.7227, 0.4324], ["Si", 0.1253, 0.3714, 0.3908], ["Si", 0.3741, 0.1272, 0.3952], ["Si", 0.1317, 0.873, 0.3891], ["Si", 0.3793, 0.6275, 0.3929], ["Si", 0.6258, 0.3779, 0.3908], ["Si", 0.8776, 0.124, 0.3878], ["Si", 0.623, 0.8772, 0.394], ["Si", 0.872, 0.6226, 0.3886], ["Si", 0.0023, 0.2501, 0.3459], ["Si", 0.2539, 0.0039, 0.3476], ["Si", 0.0012, 0.7493, 0.3475], ["Si", 0.2522, 0.5015, 0.3493], ["Si", 0.4984, 0.2498, 0.3495], ["Si", 0.747, 0.9982, 0.3481], ["Si", 0.5014, 0.7519, 0.3482], ["Si", 0.748, 0.4992, 0.3459], ["Si", 0.125, 0.125, 0.3041], ["Si", 0.375, 0.375, 0.3041], ["Si", 0.125, 0.625, 0.3041], ["Si", 0.375, 0.875, 0.3041], ["Si", 0.625, 0.125, 0.3041], ["Si", 0.875, 0.375, 0.3041], ["Si", 0.625, 0.625, 0.3041], ["Si", 0.875, 0.875, 0.3041], ["Si", 0.0, 0.0, 0.2607], ["Si", 0.25, 0.25, 0.2607], ["Si", 0.0, 0.5, 0.2607], ["Si", 0.25, 0.75, 0.2607], ["Si", 0.5, 0.0, 0.2607], ["Si", 0.75, 0.25, 0.2607], ["Si", 0.5, 0.5, 0.2607], ["Si", 0.75, 0.75, 0.2607], ["Si", 0.125, 0.375, 0.2172], ["Si", 0.375, 0.125, 0.2172], ["Si", 0.125, 0.875, 0.2172], ["Si", 0.375, 0.625, 0.2172], ["Si", 0.625, 0.375, 0.2172], ["Si", 0.875, 0.125, 0.2172], ["Si", 0.625, 0.875, 0.2172], ["Si", 0.875, 0.625, 0.2172], ["Si", 0.0, 0.25, 0.1738], ["Si", 0.25, 0.0, 0.1738], ["Si", 0.0, 0.75, 0.1738], ["Si", 0.25, 0.5, 0.1738], ["Si", 0.5, 0.25, 0.1738], ["Si", 0.75, 0.0, 0.1738], ["Si", 0.5, 0.75, 0.1738], ["Si", 0.75, 0.5, 0.1738], ["Si", 0.125, 0.125, 0.1303], ["Si", 0.375, 0.375, 0.1303], ["Si", 0.125, 0.625, 0.1303], ["Si", 0.375, 0.875, 0.1303], ["Si", 0.625, 0.125, 0.1303], ["Si", 0.875, 0.375, 0.1303], ["Si", 0.625, 0.625, 0.1303], ["Si", 0.875, 0.875, 0.1303], ["Si", 0.0012, 0.0047, 0.0894], ["Si", 0.253, 0.2502, 0.0838], ["Si", 0.0041, 0.5022, 0.0848], ["Si", 0.2449, 0.7532, 0.0872], ["Si", 0.5005, 0.9976, 0.0857], ["Si", 0.7465, 0.25, 0.0882], ["Si", 0.5003, 0.4958, 0.0838], ["Si", 0.7444, 0.7475, 0.0871], ["Si", 0.1383, 0.3851, 0.0391], ["Si", 0.3765, 0.119, 0.0392], ["Si", 0.1183, 0.8828, 0.045], ["Si", 0.368, 0.6287, 0.0436], ["Si", 0.6172, 0.3496, 0.0395], ["Si", 0.8823, 0.1337, 0.048], ["Si", 0.63, 0.8759, 0.0425], ["Si", 0.8637, 0.6205, 0.043], ["Si", 0.9893, 0.2728, 0.0031], ["Si", 0.2635, 0.978, 0.9982], ["Si", 0.956, 0.7883, 0.0082], ["Si", 0.2727, 0.5038, 0.9912], ["Si", 0.534, 0.1795, 0.9896], ["Si", 0.7839, 0.0199, 0.9958], ["Si", 0.4752, 0.7725, 0.0027], ["Si", 0.7674, 0.4576, 0.0026], ["O", 0.5737, 0.3075, 0.8221], ["Si", 0.9993, 0.1921, 0.6955], ["Si", 0.3499, 0.1099, 0.6027], ["O", 0.9591, 0.9458, 0.4723], ["O", 0.9117, 0.2804, 0.7263], ["Si", 0.2784, 0.251, 0.858], ["Al", 0.5989, 0.1506, 0.8077], ["Al", 0.1931, 0.1622, 0.7684], ["O", 0.889, 0.5749, 0.7366], ["O", 0.6259, 0.622, 0.4481], ["O", 0.0169, 0.6642, 0.8969], ["O", 0.1393, 0.0259, 0.7918], ["O", 0.3437, 0.1989, 0.7627], ["O", 0.7171, 0.1057, 0.5434], ["O", 0.6406, 0.0734, 0.9905], ["Si", 0.4793, 0.4014, 0.5273], ["O", 0.5813, 0.3744, 0.6521], ["Al", 0.96, 0.5147, 0.7787], ["Si", 0.441, 0.1222, 0.7353], ["O", 0.7649, 0.9005, 0.6852], ["O", 0.1298, 0.7642, 0.7559], ["O", 0.4998, 0.1808, 0.9387], ["Al", 0.4949, 0.8655, 0.5994], ["O", 0.4445, 0.7076, 0.867], ["Si", 0.2512, 0.2551, 0.5363], ["Si", 0.9501, 0.5632, 0.8689], ["O", 0.0667, 0.2003, 0.9665], ["O", 0.7038, 0.1303, 0.6648], ["O", 0.126, 0.1866, 0.7201], ["Si", 0.8496, 0.1457, 0.9064], ["O", 0.9912, 0.8627, 0.823], ["O", 0.1785, 0.5696, 0.5379], ["Si", 0.3336, 0.7112, 0.8328], ["O", 0.7527, 0.832, 0.834], ["O", 0.9806, 0.7862, 0.6899], ["Si", 0.808, 0.0287, 0.6626], ["O", 0.6817, 0.4863, 0.9574], ["O", 0.8428, 0.0924, 0.9536], ["O", 0.2128, 0.7197, 0.4749], ["O", 0.6773, 0.4281, 0.725], ["O", 0.144, 0.4276, 0.6291], ["Al", 0.5796, 0.2125, 0.6498], ["Si", 0.5423, 0.3844, 0.7013], ["Si", 0.4806, 0.6013, 0.5929], ["O", 0.5383, 0.5012, 0.5592], ["O", 0.5579, 0.4627, 0.8924], ["O", 0.4399, 0.4605, 0.7255], ["O", 0.3145, 0.3991, 0.8432], ["O", 0.0387, 0.7341, 0.9706], ["O", 0.5771, 0.6147, 0.6338], ["O", 0.9403, 0.1619, 0.8036], ["Si", 0.1221, 0.6825, 0.9332], ["O", 0.7946, 0.7703, 0.4754], ["O", 0.8791, 0.3755, 0.4461], ["O", 0.3796, 0.8826, 0.4513], ["O", 0.513, 0.2318, 0.7059], ["O", 0.3856, 0.0252, 0.7024], ["O", 0.1277, 0.2758, 0.5657], ["O", 0.1139, 0.112, 0.4437], ["Si", 0.5899, 0.7081, 0.6734], ["O", 0.4678, 0.735, 0.5709], ["Si", 0.1197, 0.7399, 0.7051], ["O", 0.2219, 0.7797, 0.9181], ["O", 0.8266, 0.0258, 0.8756], ["Al", 0.6756, 0.3927, 0.7835], ["O", 0.359, 0.96, 0.6148], ["O", 0.9178, 0.6334, 0.8206], ["O", 0.1163, 0.5914, 0.6949], ["O", 0.1164, 0.4725, 0.7843], ["Si", 0.1763, 0.4821, 0.8309], ["O", 0.3729, 0.875, 0.9863], ["O", 0.1677, 0.2288, 0.8236], ["O", 0.5541, 0.2735, 0.5224], ["O", 0.8433, 0.0145, 0.6125], ["O", 0.8233, 0.5107, 0.8844], ["O", 0.7202, 0.2192, 0.7752], ["Si", 0.0476, 0.5393, 0.652], ["Si", 0.1272, 0.1388, 0.9235], ["Si", 0.7566, 0.9859, 0.5716], ["O", 0.8456, 0.3963, 0.7944], ["O", 0.2362, 0.2629, 0.4854], ["Si", 0.8413, 0.7879, 0.7069], ["O", 0.5407, 0.6884, 0.7202], ["O", 0.5066, 0.6983, 0.9531], ["Si", 0.8655, 0.2523, 0.7747], ["O", 0.0431, 0.5439, 0.4706], ["O", 0.4661, 0.4593, 0.4793], ["O", 0.4094, 0.9427, 0.9003], ["O", 0.7235, 0.202, 0.4692], ["Al", 0.492, 0.4355, 0.8414], ["O", 0.3464, 0.365, 0.5474], ["O", 0.2225, 0.246, 0.9056], ["O", 0.2122, 0.0278, 0.9505], ["O", 0.5686, 0.5186, 0.7989], ["O", 0.6302, 0.928, 0.5864], ["O", 0.2271, 0.6129, 0.8461], ["O", 0.1459, 0.0326, 0.8796], ["Al", 0.054, 0.1021, 0.8369], ["O", 0.1899, 0.5599, 0.9514], ["O", 0.0066, 0.7412, 0.5161], ["O", 0.8346, 0.7983, 0.7587], ["Al", 0.5224, 0.531, 0.9443], ["Si", 0.9024, 0.8377, 0.5021], ["O", 0.854, 0.8842, 0.9886], ["Al", 0.8025, 0.5184, 0.6962], ["O", 0.3983, 0.1684, 0.8553], ["Al", 0.2016, 0.5605, 0.5917], ["O", 0.9111, 0.4855, 0.6573], ["O", 0.8801, 0.3684, 0.9836], ["Si", 0.8741, 0.786, 0.808], ["O", 0.6427, 0.8705, 0.9061], ["Al", 0.4774, 0.5905, 0.7566], ["Al", 0.1338, 0.8679, 0.7967], ["O", 0.2311, 0.8101, 0.6813], ["Si", 0.1331, 0.279, 0.6182], ["O", 0.076, 0.6363, 0.6148], ["Al", 0.7179, 0.4129, 0.9061], ["O", 0.8401, 0.8968, 0.5429], ["O", 0.2479, 0.1878, 0.6301], ["O", 0.2586, 0.8441, 0.8351], ["O", 0.5415, 0.0518, 0.4829], ["O", 0.5344, 0.062, 0.7687], ["Si", 0.7102, 0.9377, 0.8674], ["O", 0.0161, 0.2393, 0.6465], ["O", 0.9279, 0.0634, 0.6911], ["Si", 0.6305, 0.156, 0.5057], ["O", 0.9937, 0.1735, 0.8918], ["O", 0.0544, 0.4562, 0.8608], ["O", 0.506, 0.8278, 0.6565], ["Al", 0.2497, 0.9136, 0.8912], ["O", 0.375, 0.6748, 0.7861], ["O", 0.4005, 0.4569, 0.968], ["Al", 0.3564, 0.8999, 0.6713], ["O", 0.7593, 0.2609, 0.8988], ["O", 0.3488, 0.5624, 0.6103], ["O", 0.7454, 0.6798, 0.6839], ["O", 0.3102, 0.1244, 0.5525], ["Si", 0.1103, 0.6429, 0.5016], ["Al", 0.4977, 0.8039, 0.9073], ["O", 0.4845, 0.1599, 0.6111], ["O", 0.6071, 0.0489, 0.8538], ["Al", 0.4831, 0.0877, 0.8936]]}, "structure_after_r2scan": {"lattice_angstrom": [[10.88, 0.0, 0.0], [0.0, 10.88, 0.0], [0.0, 0.0, 31.302]], "sites_fractional": [["Si", 0.0144, 0.0103, 0.4302], ["Si", 0.214, 0.2197, 0.4365], ["Si", 0.9782, 0.4792, 0.4303], ["Si", 0.2806, 0.7794, 0.4341], ["Si", 0.4833, 0.9872, 0.4391], ["Si", 0.7802, 0.2733, 0.4292], ["Si", 0.5239, 0.5199, 0.4358], ["Si", 0.7296, 0.7223, 0.4322], ["Si", 0.1258, 0.3714, 0.3917], ["Si", 0.3736, 0.1266, 0.3953], ["Si", 0.1311, 0.8733, 0.3901], ["Si", 0.38, 0.6272, 0.3933], ["Si", 0.6258, 0.3766, 0.3915], ["Si", 0.8781, 0.1243, 0.3883], ["Si", 0.6242, 0.8775, 0.3944], ["Si", 0.8725, 0.6224, 0.3886], ["Si", 0.0028, 0.2503, 0.3461], ["Si", 0.2528, 0.0031, 0.3477], ["Si", 0.0015, 0.7497, 0.3476], ["Si", 0.2521, 0.5012, 0.3493], ["Si", 0.4983, 0.2495, 0.3493], ["Si", 0.7477, 0.9986, 0.3481], ["Si", 0.502, 0.752, 0.3483], ["Si", 0.7477, 0.4986, 0.346], ["Si", 0.125, 0.125, 0.3041], ["Si", 0.375, 0.375, 0.3041], ["Si", 0.125, 0.625, 0.3041], ["Si", 0.375, 0.875, 0.3041], ["Si", 0.625, 0.125, 0.3041], ["Si", 0.875, 0.375, 0.3041], ["Si", 0.625, 0.625, 0.3041], ["Si", 0.875, 0.875, 0.3041], ["Si", 0.0, 0.0, 0.2607], ["Si", 0.25, 0.25, 0.2607], ["Si", 0.0, 0.5, 0.2607], ["Si", 0.25, 0.75, 0.2607], ["Si", 0.5, 0.0, 0.2607], ["Si", 0.75, 0.25, 0.2607], ["Si", 0.5, 0.5, 0.2607], ["Si", 0.75, 0.75, 0.2607], ["Si", 0.125, 0.375, 0.2172], ["Si", 0.375, 0.125, 0.2172], ["Si", 0.125, 0.875, 0.2172], ["Si", 0.375, 0.625, 0.2172], ["Si", 0.625, 0.375, 0.2172], ["Si", 0.875, 0.125, 0.2172], ["Si", 0.625, 0.875, 0.2172], ["Si", 0.875, 0.625, 0.2172], ["Si", 0.0, 0.25, 0.1738], ["Si", 0.25, 0.0, 0.1738], ["Si", 0.0, 0.75, 0.1738], ["Si", 0.25, 0.5, 0.1738], ["Si", 0.5, 0.25, 0.1738], ["Si", 0.75, 0.0, 0.1738], ["Si", 0.5, 0.75, 0.1738], ["Si", 0.75, 0.5, 0.1738], ["Si", 0.125, 0.125, 0.1303], ["Si", 0.375, 0.375, 0.1303], ["Si", 0.125, 0.625, 0.1303], ["Si", 0.375, 0.875, 0.1303], ["Si", 0.625, 0.125, 0.1303], ["Si", 0.875, 0.375, 0.1303], ["Si", 0.625, 0.625, 0.1303], ["Si", 0.875, 0.875, 0.1303], ["Si", 0.0007, 0.006, 0.0896], ["Si", 0.252, 0.2513, 0.0842], ["Si", 0.0043, 0.5022, 0.0851], ["Si", 0.2449, 0.7538, 0.0878], ["Si", 0.5013, 0.997, 0.0854], ["Si", 0.7466, 0.2498, 0.0884], ["Si", 0.4997, 0.496, 0.0843], ["Si", 0.7434, 0.7481, 0.0872], ["Si", 0.1384, 0.3858, 0.0391], ["Si", 0.3754, 0.1212, 0.0398], ["Si", 0.1196, 0.8836, 0.046], ["Si", 0.3673, 0.629, 0.0442], ["Si", 0.6157, 0.3521, 0.0402], ["Si", 0.8794, 0.1315, 0.048], ["Si", 0.6345, 0.8788, 0.0409], ["Si", 0.8642, 0.621, 0.0439], ["Si", 0.9875, 0.2713, 0.005], ["Si", 0.2644, 0.978, 0.9993], ["Si", 0.9598, 0.7867, 0.0098], ["Si", 0.2732, 0.5048, 0.9919], ["Si", 0.5315, 0.1864, 0.9912], ["Si", 0.7763, 0.0118, 0.9983], ["Si", 0.475, 0.7733, 0.0045], ["Si", 0.7683, 0.4583, 0.0042], ["O", 0.5752, 0.3109, 0.8242], ["Si", 0.0028, 0.1946, 0.6963], ["Si", 0.3543, 0.1141, 0.6042], ["O", 0.9556, 0.9495, 0.4731], ["O", 0.9111, 0.2807, 0.7264], ["Si", 0.2765, 0.2551, 0.86], ["Al", 0.5998, 0.1544, 0.8096], ["Al", 0.1954, 0.1662, 0.7703], ["O", 0.8896, 0.5805, 0.738], ["O", 0.6276, 0.6222, 0.4489], ["O", 0.0117, 0.6632, 0.9], ["O", 0.14, 0.03, 0.793], ["O", 0.346, 0.203, 0.764], ["O", 0.7126, 0.1015, 0.5442], ["O", 0.6403, 0.0857, 0.9901], ["Si", 0.4834, 0.4034, 0.5279], ["O", 0.5885, 0.3765, 0.6537], ["Al", 0.9608, 0.5206, 0.7802], ["Si", 0.4436, 0.1262, 0.7368], ["O", 0.7685, 0.9048, 0.6862], ["O", 0.1288, 0.7677, 0.7576], ["O", 0.4925, 0.187, 0.9402], ["Al", 0.4967, 0.8676, 0.6014], ["O", 0.4427, 0.7107, 0.8688], ["Si", 0.2562, 0.2568, 0.5366], ["Si", 0.947, 0.5647, 0.8705], ["O", 0.0644, 0.1973, 0.9682], ["O", 0.7128, 0.1357, 0.6662], ["O", 0.1275, 0.1917, 0.7221], ["Si", 0.8469, 0.1442, 0.9087], ["O", 0.9901, 0.8671, 0.8242], ["O", 0.1763, 0.5705, 0.5386], ["Si", 0.3303, 0.7133, 0.8354], ["O", 0.751, 0.8347, 0.8352], ["O", 0.9806, 0.7875, 0.6913], ["Si", 0.8141, 0.0309, 0.6627], ["O", 0.6833, 0.4886, 0.9587], ["O", 0.8381, 0.0849, 0.9545], ["O", 0.2162, 0.717, 0.4752], ["O", 0.6794, 0.4328, 0.7267], ["O", 0.1451, 0.4313, 0.6298], ["Al", 0.5871, 0.2152, 0.6512], ["Si", 0.5462, 0.3872, 0.7025], ["Si", 0.4809, 0.6017, 0.5945], ["O", 0.5404, 0.502, 0.5613], ["O", 0.5571, 0.465, 0.8942], ["O", 0.4422, 0.4636, 0.7257], ["O", 0.3126, 0.403, 0.8449], ["O", 0.0458, 0.7233, 0.9747], ["O", 0.5732, 0.6153, 0.637], ["O", 0.9412, 0.1663, 0.8042], ["Si", 0.1225, 0.68, 0.9348], ["O", 0.7965, 0.7687, 0.4755], ["O", 0.8779, 0.3767, 0.4471], ["O", 0.38, 0.8823, 0.4525], ["O", 0.5175, 0.2344, 0.7073], ["O", 0.3871, 0.0285, 0.7043], ["O", 0.1329, 0.2775, 0.5665], ["O", 0.1129, 0.113, 0.4464], ["Si", 0.5871, 0.71, 0.676], ["O", 0.4694, 0.7365, 0.5736], ["Si", 0.12, 0.743, 0.7068], ["O", 0.2173, 0.7812, 0.919], ["O", 0.8241, 0.0292, 0.8754], ["Al", 0.6761, 0.3963, 0.7855], ["O", 0.3617, 0.9641, 0.6169], ["O", 0.9165, 0.6378, 0.8222], ["O", 0.119, 0.5947, 0.6962], ["O", 0.117, 0.4797, 0.7859], ["Si", 0.1749, 0.4866, 0.8329], ["O", 0.3736, 0.8757, 0.9866], ["O", 0.1676, 0.233, 0.8249], ["O", 0.5583, 0.2753, 0.5234], ["O", 0.8471, 0.0165, 0.6125], ["O", 0.8192, 0.5098, 0.884], ["O", 0.7206, 0.2241, 0.7769], ["Si", 0.0506, 0.5432, 0.653], ["Si", 0.1248, 0.1399, 0.9249], ["Si", 0.7579, 0.9842, 0.5722], ["O", 0.8476, 0.4006, 0.7945], ["O", 0.2427, 0.2622, 0.4858], ["Si", 0.8414, 0.7908, 0.7084], ["O", 0.5388, 0.6926, 0.7232], ["O", 0.5074, 0.6998, 0.9545], ["Si", 0.8661, 0.2559, 0.7752], ["O", 0.0415, 0.544, 0.4712], ["O", 0.4698, 0.4627, 0.4805], ["O", 0.4084, 0.9459, 0.9014], ["O", 0.7276, 0.2011, 0.4704], ["Al", 0.4921, 0.4382, 0.8435], ["O", 0.3502, 0.3671, 0.5482], ["O", 0.2181, 0.2498, 0.9072], ["O", 0.2121, 0.0257, 0.9507], ["O", 0.567, 0.52, 0.8002], ["O", 0.6355, 0.9256, 0.5909], ["O", 0.2233, 0.6162, 0.8498], ["O", 0.1458, 0.0366, 0.8801], ["Al", 0.053, 0.1066, 0.8383], ["O", 0.1939, 0.5563, 0.9503], ["O", 0.0095, 0.7443, 0.516], ["O", 0.8336, 0.8031, 0.7601], ["Al", 0.5234, 0.5325, 0.9464], ["Si", 0.9026, 0.838, 0.502], ["O", 0.8644, 0.8836, 0.9883], ["Al", 0.804, 0.5225, 0.6976], ["O", 0.397, 0.1739, 0.8571], ["Al", 0.2019, 0.5641, 0.5918], ["O", 0.9134, 0.4913, 0.6588], ["O", 0.8794, 0.368, 0.9848], ["Si", 0.8731, 0.79, 0.8096], ["O", 0.6414, 0.8732, 0.9075], ["Al", 0.4747, 0.5916, 0.7585], ["Al", 0.1339, 0.8721, 0.7985], ["O", 0.2309, 0.8153, 0.6833], ["Si", 0.1373, 0.2824, 0.6188], ["O", 0.0798, 0.6411, 0.6164], ["Al", 0.7164, 0.413, 0.9079], ["O", 0.8392, 0.893, 0.5438], ["O", 0.2529, 0.1931, 0.6317], ["O", 0.2569, 0.8463, 0.8369], ["O", 0.5404, 0.0537, 0.4828], ["O", 0.537, 0.0662, 0.7701], ["Si", 0.7077, 0.9407, 0.8687], ["O", 0.021, 0.2429, 0.6475], ["O", 0.9356, 0.0639, 0.6908], ["Si", 0.631, 0.156, 0.5056], ["O", 0.9909, 0.1733, 0.8934], ["O", 0.0514, 0.4583, 0.8616], ["O", 0.5051, 0.8301, 0.6589], ["Al", 0.2475, 0.9184, 0.8947], ["O", 0.3694, 0.6689, 0.789], ["O", 0.402, 0.4563, 0.9697], ["Al", 0.3568, 0.9042, 0.6729], ["O", 0.7579, 0.261, 0.9008], ["O", 0.3484, 0.5626, 0.6114], ["O", 0.7432, 0.6836, 0.6861], ["O", 0.3156, 0.1274, 0.5542], ["Si", 0.1106, 0.6434, 0.5012], ["Al", 0.496, 0.8069, 0.9094], ["O", 0.4892, 0.1616, 0.6137], ["O", 0.6042, 0.0519, 0.8553], ["Al", 0.4804, 0.0919, 0.8957]]}, "definitions": "The barrier for holes is the channel's valence edge less the insulator's, and that for electrons is the insulator's conduction edge less the channel's. By our own rule, the glass's valence edge passes over one filled level for every 20 anions, which in oxides usually puts it 0.2 to 0.7 eV under the highest, and with nitrogen can put it further. Its conduction edge passes over up to as many empty levels that are spread over fewer than ten atoms.", "run_times": ["r²SCAN and HSE06 on the channel's crystal in our DFT code (8 atoms): 26 s on 16 vCPUs (Intel Xeon).", "melt, quench and vibrations of the glass with PET-MAD, 6 runs (112 atoms): 2,626 to 3,510 s each on 4 vCPUs (AMD EPYC).", "r²SCAN relaxation of the glass in our DFT code, 6 runs (112 atoms): 91 to 248 s each on 16 vCPUs (AMD EPYC, Intel Xeon).", "levels of the glass in our DFT code, once with HSE06 and twice with dielectric-dependent PBE0, 6 runs (112 atoms): 170 to 353 s each on 16 vCPUs (AMD EPYC, Intel Xeon).", "melt and quench of the insulator on the channel with PET-MAD, 10 runs (230 atoms): 615 to 1,638 s each on 16 vCPUs (AMD EPYC, Intel Xeon).", "r²SCAN relaxation of the stack in our DFT code, 10 runs (230 atoms): 95 to 227 s each on 16 vCPUs (AMD EPYC, Intel Xeon)."]}